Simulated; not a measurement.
{"formula": "BaO2", "space_group": "Pnma", "property": "effective masses", "method": {"name": "r²SCAN without spin–orbit coupling or phonons, as the bare bands' conductivity masses, averaged over each edge's carriers at 300 K", "program": "The DFT code and BoltzTraP2 26.3.1", "known_error": "In our tests against HSE06 with spin–orbit coupling, r²SCAN's mean masses were 8% off for the electrons of 12 semiconductors and 13% off for the holes of nine, which were mostly too light."}, "notes": ["A carrier's mass is the harmonic mean over directions.", "The distance to the next band is the least at one k-point, among the states within 0.1 eV of the edge.", "Values are capped at 50 mₑ. A heavier mass is only rough, and the interpolation's noise can make it far too light.", "Coordinates of k are in the reciprocal axes of the conventional cell.", "The remaining notes are on the crystal's structure and ground state.", "The gap in r²SCAN is typically 20 to 30% too narrow, by our tests."], "structure": {"cell": {"a": 8.6, "b": 5.367, "c": 4.332}, "sites": [["Ba", "4c", 0.1238, 0.25, 0.1607], ["O", "4c", 0.3124, 0.25, 0.6013], ["O", "4c", 0.4293, 0.25, 0.8481]], "relaxed_in": "r²SCAN", "starting_structure": "a guess, made by putting other elements into another crystal's structure, and relaxing or resizing it with learned potentials"}, "values": {"electron_mass_mₑ": 1.8, "electron_masses_by_direction_mₑ": {"along b": 0.94, "along c": 1.9, "along a": 9.5}, "electron_density_of_states_mass_mₑ": 3.7, "effective_density_of_conduction_states_at_300_K_per_cm3": 1.8e+20, "conduction_bottom_at": "zone-boundary point k = (0.5, 0, 0.5)", "distance_to_the_next_conduction_band_eV": 0.0, "hole_mass_mₑ": 2.7, "hole_masses_by_direction_mₑ": {"along c": 1.6, "along a": 2.1, "along b": "over 50"}, "hole_density_of_states_mass_mₑ": 9.7, "effective_density_of_valence_states_at_300_K_per_cm3": 7.6e+20, "valence_top_at": "zone-boundary point k = (0, 0.5, 0.5)", "distance_to_the_next_valence_band_eV": 0.0}, "ground_state": {"method": "r²SCAN", "program": "dft", "energy_above_hull_meV_per_atom": 23, "magnetic_order": "none"}, "notes_on_the_results": {"notes": ["Two bands meet at the conduction bottom.", "Holes, whose edge lies at the zone-boundary point k = (0, 0.5, 0.5): 1.55 mₑ along c, 2.15 along a and 140 along b, with a harmonic mean of 2.69. Their density-of-states mass, with all bands and valleys, is 9.73 mₑ. Two bands meet at the edge.", "The remaining notes are on the crystal's structure and ground state.", "The crystal lies 23 meV per atom above another structure of this formula, a measured one (COD 9013413) in space group I4/mmm."]}, "run_times": {"this_property": ["r²SCAN single point with band energies, 3 runs (12 atoms, 48 k-points): from 7 s (bands at 1 k-point) to 18 s (bands at 60 k-points) on 4 vCPUs (AMD EPYC), summing to 38 s.", "r²SCAN single point with band energies, 4 runs (12 atoms, 48 k-points): from 8 s (bands at 246 k-points) to 12 s (bands at 320 k-points) on 16 vCPUs (AMD EPYC), summing to 41 s.", "BoltzTraP2, band interpolation and Boltzmann transport (12 atoms, 9 bands, 631 irreducible k-points): 24 s on 4 vCPUs (Intel Xeon).", "Together these used 15 vCPU-minutes."]}}